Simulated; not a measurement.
{"material": "RuAl(110) on Hf-ended SrHfO₃(010) (orthorhombic perovskite structure)", "family": "metal films on oxides and halides", "design": {"metal": "RuAl(110)", "substrate": "SrHfO3(010):Hf"}, "interface": "RuAl(110) on Hf-ended SrHfO₃(010) (orthorhombic perovskite structure)", "metal_structure": "caesium chloride", "model": "A clean film on a clean face, at 0 K. It is strained to a common cell with at least six of its atoms to a layer, and never to a smaller one or a multiple of that, even where the two lattices match, so it usually meets the face at many different sites. The work of adhesion is the work to part them, or twice the metal's surface energy if that is less. The contact angle follows from it by the Young–Dupré equation.", "method": "r²SCAN+rVV10 with PAW at 450 eV, in the DFT code. The learned potential PET-MAD searched for the face's reconstruction and the film's placing, and DFT relaxed the lowest that it found, with the ceramic's lower half held and the film's outer layers rigid. There is no dipole correction. Each material's crystal and surface energy, and an insulator's band edges, were calculated once beforehand, and aren't among this design's timed runs.", "check_against_measurements": {"summary": "The work of adhesion was compared with published wetting, mostly read at second hand (Harding 1970, Ogino 1973, Li 1992, Gladkikh 2015, and others). Nearly all is of liquid drops, whose works were divided by 0.78, the median ratio of the liquids' measured tensions to the calculated surface energies. On 46 pairs, changes were 0.73 J/m² off, against 0.84 for predicting none, but changes of substrate alone were no better than predicting none, and Fe, Co and Ni on silica came out about 1 J/m² too low. So the least change is supported only for a change of metal. A single contact angle, fitted to all pairs, does better, at 0.60. Pairs that reacted in the laboratory were left out, though some are allowed here, such as Ti on MgO. The angle was not scored, and the height and the barrier are unchecked. Three pairs that were found later, on Y₂O₃ and BaTiO₃, were missed by 0.4 to 0.6 J/m², and leave those figures nearly as they are. Only 16 of the listed crystals were compared, so the rest are unchecked, as are films of Sb, Bi and compounds.", "properties": {"work of adhesion": {"bar": "missed, with an error in a change of 0.73 J/m² where at most 0.45 was allowed, and 73% of signs right where 80% were needed", "least_change_taken_as_resolved": "0.8 J/m²"}}, "failed": {"a work of adhesion's change between two substrates": "an error in a change of 0.68 J/m², against a bar of 0.45 and 0.60 for predicting no change"}}, "warnings": ["This face's ending names its highest atoms, or an ionic crystal's highest cation, which needn't make up its whole outer plane.", "The film is perfectly ordered, and none of its elements is let gather at a face. Its contact angle is only formal."], "work_of_adhesion_J_per_m2": 1.44, "work_to_part_J_per_m2": 1.44, "work_to_part_before_sides_relax_J_per_m2": 2.18, "work_to_part_by_PET_MAD_J_per_m2": 1.11, "given_back_as_sides_relax_J_per_m2": {"film": 0.32, "ceramic": 0.42}, "contact_angle_degrees": 118, "metal_surface_energy_J_per_m2": 2.7, "ceramic_surface_energy_mean_of_both_faces_J_per_m2": 1.52, "first_layer_above_highest_ceramic_atom_angstrom": 1.96, "first_layer_to_nearest_ceramic_atom": {"Al–Sr": {"least_angstrom": 4.21, "mean_angstrom": 4.83, "film_atoms": 8, "film_atoms_near_the_least": 2, "near_means_within_angstrom": 0.35}, "Al–O": {"least_angstrom": 1.97, "mean_angstrom": 3.0, "film_atoms": 8, "film_atoms_near_the_least": 2, "near_means_within_angstrom": 0.35}, "Al–Hf": {"least_angstrom": 2.79, "mean_angstrom": 3.05, "film_atoms": 8, "film_atoms_near_the_least": 4, "near_means_within_angstrom": 0.35}, "Ru–Sr": {"least_angstrom": 4.61, "mean_angstrom": 4.68, "film_atoms": 8, "film_atoms_near_the_least": 8, "near_means_within_angstrom": 0.35}, "Ru–O": {"least_angstrom": 2.14, "mean_angstrom": 2.41, "film_atoms": 8, "film_atoms_near_the_least": 6, "near_means_within_angstrom": 0.35}, "Ru–Hf": {"least_angstrom": 2.85, "mean_angstrom": 3.01, "film_atoms": 8, "film_atoms_near_the_least": 8, "near_means_within_angstrom": 0.35}}, "in_the_top_angstrom_of_a_cell_of_the_bare_face": "4 O and 2 Hf", "area_angstrom2": 99.8, "film_principal_strains": [0.025, -0.0291], "angle_as_laid_between_film_shortest_in_plane_bond_and_face_shortest_repeat_degrees": 33.8, "k_mesh": [5, 2, 1], "electron_barrier_with_HSE06_edges_eV": 2.39, "ceramic_HSE06_gap_on_its_mesh_eV": 5.88, "barrier_range_over_the_middle_atoms_eV": 0.92, "barrier_definition": "The bulk's HSE06 conduction edge, lined up on the electrostatic potential at the slab's middle atoms, less the slab's r²SCAN+rVV10 Fermi level. The range is the span of those atoms' line-ups. That span is between single sites of a thin, relaxed slab, and isn't the mean's error. In 173 test designs the innermost atoms alone moved the mean by at most about 0.25 eV.", "bulk_HSE06_and_r2SCAN_edges_seconds_on_16_CPUs": 79, "crystals": ["SrHfO₃ is indexed in Pnma, with a = 5.781 Å, b = 8.139 Å, c = 5.754 Å, as DFT relaxed it. It started from the Materials Project's entry mp-3378, which PET-MAD relaxed first.", "RuAl is indexed in Pm-3m, with a = 2.977 Å, as DFT relaxed it. It started from the Crystallography Open Database's entry 1527371, which PET-MAD relaxed first."], "structure_relaxed_by_PET_MAD": {"cell_angstrom": [[0.0, 5.781, 0.0], [-17.261, 0.0, 0.0], [0.0, 0.0, 25.885]], "elements": ["Sr", "Sr", "Sr", "Sr", "Sr", "Sr", "O", "O", "O", "O", "O", "O", "O", "O", "O", "O", "O", "O", "Hf", "Hf", "Hf", "Hf", "Hf", "Hf", "O", "O", "O", "O", "O", "O", "Sr", "Sr", "Sr", "Sr", "Sr", "Sr", "O", "O", "O", "O", "O", "O", "O", "O", "O", "O", "O", "O", "Hf", "Hf", "Hf", "Hf", "Hf", "Hf", "O", "O", "O", "O", "O", "O", "Al", "Al", "Al", "Al", "Al", "Al", "Al", "Al", "Ru", "Ru", "Ru", "Ru", "Ru", "Ru", "Ru", "Ru", "Al", "Al", "Al", "Al", "Al", "Al", "Al", "Al", "Ru", "Ru", "Ru", "Ru", "Ru", "Ru", "Ru", "Ru", "Al", "Al", "Al", "Al", "Al", "Al", "Al", "Al", "Ru", "Ru", "Ru", "Ru", "Ru", "Ru", "Ru", "Ru", "Al", "Al", "Al", "Al", "Al", "Al", "Al", "Al", "Ru", "Ru", "Ru", "Ru", "Ru", "Ru", "Ru", "Ru"], "positions_angstrom": [[-11.607, 5.559, 5.641], [-5.853, 5.559, 5.641], [-0.099, 5.559, 5.641], [-8.531, 2.668, 5.642], [-2.777, 2.668, 5.642], [-14.285, 2.668, 5.642], [-6.136, 3.041, 5.5], [-0.382, 3.041, 5.5], [-11.89, 3.041, 5.5], [-8.248, 0.15, 5.5], [-2.494, 0.15, 5.5], [-14.002, 0.15, 5.5], [-9.842, 4.096, 7.228], [-4.088, 4.096, 7.228], [-15.596, 4.096, 7.228], [-10.296, 1.206, 7.228], [-4.542, 1.206, 7.228], [-16.049, 1.206, 7.228], [-8.638, 5.756, 7.483], [-2.884, 5.756, 7.483], [-14.391, 5.756, 7.483], [-11.5, 2.865, 7.483], [-5.747, 2.865, 7.483], [-17.254, 2.865, 7.483], [-7.004, 4.524, 7.822], [-1.251, 4.524, 7.822], [-12.758, 4.524, 7.822], [-7.38, 1.633, 7.822], [-1.626, 1.633, 7.822], [-13.134, 1.633, 7.822], [-8.61, 3.014, 9.575], [-2.884, 3.059, 9.574], [-14.304, 3.013, 9.677], [-5.743, 0.168, 9.571], [-0.021, 0.122, 9.577], [-11.583, 0.12, 9.679], [-9.135, 5.766, 9.573], [-3.294, 5.683, 9.544], [-14.658, 5.652, 9.651], [-11.232, 2.763, 9.65], [-5.332, 2.793, 9.544], [-16.755, 2.874, 9.573], [-7.316, 1.566, 11.172], [-1.556, 1.556, 10.982], [-13.083, 1.548, 11.573], [-7.073, 4.448, 10.981], [-1.313, 4.455, 11.183], [-12.809, 4.438, 11.578], [-11.443, 2.907, 11.676], [-5.776, 2.954, 11.515], [-17.364, 2.857, 11.536], [-8.526, -0.032, 11.538], [-2.859, 0.064, 11.519], [-14.449, 0.017, 11.674], [-10.278, 1.083, 12.105], [-4.388, 1.426, 11.75], [-16.157, 1.133, 11.796], [-9.736, 4.028, 11.797], [-4.242, 4.315, 11.749], [-15.61, 3.971, 12.104], [-10.794, 6.009, 13.797], [-6.481, 5.846, 14.104], [-2.17, 5.888, 14.275], [-15.08, 5.951, 14.347], [-10.81, 8.84, 14.348], [-6.458, 8.776, 14.276], [-2.147, 8.738, 14.104], [-15.092, 8.902, 13.795], [-13.028, 7.387, 13.851], [-8.598, 7.356, 14.025], [-4.334, 7.292, 13.856], [0.005, 7.25, 13.982], [-12.861, 4.498, 13.85], [-8.635, 4.356, 13.982], [-4.296, 4.402, 13.856], [-0.032, 4.467, 14.022], [-12.961, 5.92, 16.082], [-8.618, 5.885, 16.095], [-4.314, 5.883, 16.095], [0.0, 5.895, 16.171], [-12.933, 8.811, 16.081], [-8.634, 8.785, 16.172], [-4.318, 8.773, 16.095], [-0.016, 8.776, 16.095], [-10.806, 7.309, 16.17], [-6.457, 7.314, 16.202], [-2.171, 7.348, 16.209], [-15.084, 7.413, 16.204], [-10.81, 4.522, 16.203], [-6.462, 4.457, 16.21], [-2.176, 4.425, 16.201], [-15.09, 4.418, 16.169], [-10.79, 5.899, 18.28], [-6.475, 5.899, 18.28], [-2.159, 5.899, 18.28], [-15.105, 5.899, 18.28], [-10.79, 8.789, 18.28], [-6.475, 8.789, 18.28], [-2.159, 8.789, 18.28], [-15.105, 8.789, 18.28], [-12.948, 7.344, 18.28], [-8.632, 7.344, 18.28], [-4.317, 7.344, 18.28], [-0.002, 7.344, 18.28], [-12.948, 4.454, 18.28], [-8.632, 4.454, 18.28], [-4.317, 4.454, 18.28], [-0.002, 4.454, 18.28], [-12.948, 5.899, 20.385], [-8.632, 5.899, 20.385], [-4.317, 5.899, 20.385], [-0.002, 5.899, 20.385], [-12.948, 8.789, 20.385], [-8.632, 8.789, 20.385], [-4.317, 8.789, 20.385], [-0.002, 8.789, 20.385], [-10.79, 7.344, 20.385], [-6.475, 7.344, 20.385], [-2.159, 7.344, 20.385], [-15.105, 7.344, 20.385], [-10.79, 4.454, 20.385], [-6.475, 4.454, 20.385], [-2.159, 4.454, 20.385], [-15.105, 4.454, 20.385]]}, "structure_relaxed_by_DFT": {"cell_angstrom": [[0.0, 5.781, 0.0], [-17.261, 0.0, 0.0], [0.0, 0.0, 25.885]], "elements": ["Sr", "Sr", "Sr", "Sr", "Sr", "Sr", "O", "O", "O", "O", "O", "O", "O", "O", "O", "O", "O", "O", "Hf", "Hf", "Hf", "Hf", "Hf", "Hf", "O", "O", "O", "O", "O", "O", "Sr", "Sr", "Sr", "Sr", "Sr", "Sr", "O", "O", "O", "O", "O", "O", "O", "O", "O", "O", "O", "O", "Hf", "Hf", "Hf", "Hf", "Hf", "Hf", "O", "O", "O", "O", "O", "O", "Al", "Al", "Al", "Al", "Al", "Al", "Al", "Al", "Ru", "Ru", "Ru", "Ru", "Ru", "Ru", "Ru", "Ru", "Al", "Al", "Al", "Al", "Al", "Al", "Al", "Al", "Ru", "Ru", "Ru", "Ru", "Ru", "Ru", "Ru", "Ru", "Al", "Al", "Al", "Al", "Al", "Al", "Al", "Al", "Ru", "Ru", "Ru", "Ru", "Ru", "Ru", "Ru", "Ru", "Al", "Al", "Al", "Al", "Al", "Al", "Al", "Al", "Ru", "Ru", "Ru", "Ru", "Ru", "Ru", "Ru", "Ru"], "positions_angstrom": [[-11.607, 5.559, 5.641], [-5.853, 5.559, 5.641], [-0.099, 5.559, 5.641], [-8.531, 2.668, 5.642], [-2.777, 2.668, 5.642], [-14.285, 2.668, 5.642], [-6.136, 3.041, 5.5], [-0.382, 3.041, 5.5], [-11.89, 3.041, 5.5], [-8.248, 0.15, 5.5], [-2.494, 0.15, 5.5], [-14.002, 0.15, 5.5], [-9.842, 4.096, 7.228], [-4.088, 4.096, 7.228], [-15.596, 4.096, 7.228], [-10.296, 1.206, 7.228], [-4.542, 1.206, 7.228], [-16.049, 1.206, 7.228], [-8.638, 5.756, 7.483], [-2.884, 5.756, 7.483], [-14.391, 5.756, 7.483], [-11.5, 2.865, 7.483], [-5.747, 2.865, 7.483], [-17.254, 2.865, 7.483], [-7.004, 4.524, 7.822], [-1.251, 4.524, 7.822], [-12.758, 4.524, 7.822], [-7.38, 1.633, 7.822], [-1.626, 1.633, 7.822], [-13.134, 1.633, 7.822], [-8.611, 3.029, 9.555], [-2.887, 3.047, 9.562], [-14.29, 3.015, 9.668], [-5.744, 0.157, 9.563], [-0.02, 0.139, 9.554], [-11.603, 0.124, 9.668], [-9.163, 5.751, 9.561], [-3.308, 5.709, 9.532], [-14.677, 5.668, 9.64], [-11.215, 2.778, 9.64], [-5.324, 2.818, 9.532], [-16.731, 2.86, 9.561], [-7.294, 1.542, 11.089], [-1.542, 1.553, 10.985], [-13.085, 1.547, 11.507], [-7.089, 4.444, 10.986], [-1.338, 4.432, 11.085], [-12.806, 4.438, 11.508], [-11.446, 2.909, 11.646], [-5.783, 2.944, 11.497], [-17.358, 2.875, 11.507], [-8.536, -0.016, 11.507], [-2.848, 0.052, 11.496], [-14.446, 0.019, 11.646], [-10.3, 1.082, 12.085], [-4.371, 1.437, 11.729], [-16.151, 1.134, 11.802], [-9.741, 4.023, 11.802], [-4.26, 4.328, 11.729], [-15.591, 3.972, 12.084], [-10.784, 6.023, 13.797], [-6.49, 5.854, 14.129], [-2.183, 5.891, 14.283], [-15.063, 5.94, 14.364], [-10.827, 8.832, 14.364], [-6.446, 8.782, 14.283], [-2.14, 8.745, 14.129], [-15.105, 8.913, 13.796], [-13.024, 7.384, 13.898], [-8.579, 7.367, 14.052], [-4.333, 7.295, 13.869], [0.02, 7.235, 13.974], [-12.865, 4.494, 13.897], [-8.648, 4.345, 13.974], [-4.296, 4.405, 13.869], [-0.05, 4.476, 14.054], [-12.96, 5.916, 16.114], [-8.61, 5.881, 16.108], [-4.316, 5.884, 16.112], [-0.004, 5.899, 16.186], [-12.932, 8.807, 16.113], [-8.626, 8.789, 16.185], [-4.314, 8.775, 16.112], [-0.022, 8.771, 16.109], [-10.79, 7.299, 16.186], [-6.46, 7.317, 16.207], [-2.172, 7.35, 16.212], [-15.092, 7.418, 16.205], [-10.8, 4.527, 16.206], [-6.459, 4.46, 16.212], [-2.171, 4.426, 16.208], [-15.103, 4.408, 16.186], [-10.789, 5.899, 18.278], [-6.473, 5.899, 18.278], [-2.158, 5.899, 18.278], [-15.104, 5.899, 18.278], [-10.789, 8.79, 18.278], [-6.473, 8.79, 18.278], [-2.158, 8.79, 18.278], [-15.104, 8.79, 18.278], [-12.946, 7.345, 18.278], [-8.631, 7.345, 18.278], [-4.316, 7.345, 18.278], [-0.0, 7.345, 18.278], [-12.946, 4.454, 18.278], [-8.631, 4.454, 18.278], [-4.316, 4.454, 18.278], [-0.0, 4.454, 18.278], [-12.946, 5.899, 20.383], [-8.631, 5.899, 20.383], [-4.316, 5.899, 20.383], [-0.0, 5.899, 20.383], [-12.946, 8.79, 20.383], [-8.631, 8.79, 20.383], [-4.316, 8.79, 20.383], [-0.0, 8.79, 20.383], [-10.789, 7.345, 20.383], [-6.473, 7.345, 20.383], [-2.158, 7.345, 20.383], [-15.104, 7.345, 20.383], [-10.789, 4.454, 20.383], [-6.473, 4.454, 20.383], [-2.158, 4.454, 20.383], [-15.104, 4.454, 20.383]]}, "notes_on_the_results": {"warnings": ["The ceramic's top, from which the height is taken, is at its highest O, and 0.26 Å above the bare face's. Of the atoms in its outer 1 Å, 4 of 12 O have risen by 0.19 to 0.27 Å, 2 of 6 Hf have risen by 0.15 Å and 4 of 12 O have sunk by 0.23 to 0.33 Å. The rest have kept their heights within 0.1 Å."]}, "run_times": ["search of a film's placings with PET-MAD (124 atoms): 78 s on 16 vCPUs (Intel Xeon).", "r²SCAN+rVV10 relaxation of a slab, 5 runs (60 to 124 atoms): 56 to 496 s each on 16 vCPUs (AMD EPYC, Intel Xeon).", "r²SCAN+rVV10 levels of a slab (124 atoms): 105 s on 16 vCPUs (AMD EPYC)."]}